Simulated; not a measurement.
{"formula": "TlPbYF6", "space_group": "P4_2nm", "property": "electric field gradients and quadrupole couplings", "method": {"name": "r²SCAN", "program": "dft", "known_error": "In our tests on 74 crystals, 83 quadrupole couplings of various elements lay typically 10% from the measured ones, and within 25% four times in five, though small ones can be far off."}, "notes": ["The gradients are for atoms at rest. Vzz is the tensor's principal value of largest size. A site's number counts its element's sites in the structure's order.", "Spin–orbit coupling is left out, which can move the gradients at and beside Tl and Pb. In our tests it moved some heavy elements' by next to nothing, and Bi's in Bi₂Se₃ by over half.", "We haven't compared a gradient at Tl and Pb with measurement, so the known error doesn't cover it.", "The remaining notes are on the crystal's structure and ground state.", "The gap of a halide in r²SCAN is typically 25 to 35% too narrow, by our tests.", "With spin–orbit coupling a gap in r²SCAN is usually too narrow, so it needn't be nearer the real one than the gap without."], "caution": "Some of these results are doubtful; see the notes after them.", "values": {"sites": {"Tl": {"Vzz_1e21_V_per_m2": -8.52, "asymmetry": 0.94}, "Pb": {"Vzz_1e21_V_per_m2": 8.02, "asymmetry": 0.1}, "Y": {"Vzz_1e21_V_per_m2": -4.21, "asymmetry": 0.35}, "F1": {"Vzz_1e21_V_per_m2": 1.76, "asymmetry": 0.57, "Vzz_axis": "along c"}, "F2": {"Vzz_1e21_V_per_m2": 3.19, "asymmetry": 0.83, "Vzz_axis": "towards a neighbouring Pb"}, "F3": {"Vzz_1e21_V_per_m2": 3.71, "asymmetry": 0.74, "Vzz_axis": "at 24° to its shortest bond (to Y)"}}}, "structure": {"cell": {"a": 5.609, "c": 11.591}, "sites": [["Tl", "2a", 0, 0, 0], ["Pb", "2a", 0, 0, 0.3299], ["Y", "2a", 0, 0, 0.6662], ["F", "4c", 0.1691, 0.1691, 0.5178], ["F", "4c", 0.1979, 0.1979, 0.7967], ["F", "4c", 0.2246, 0.2246, 0.1856]], "relaxed_in": "r²SCAN", "starting_structure": "a calculated one from the Alexandria database"}, "ground_state": {"method": "r²SCAN", "program": "dft", "energy_above_hull_meV_per_atom": 112, "magnetic_order": "none"}, "notes_on_the_results": {"notes": ["By Löwdin's projections, F1's p orbital along the axis of Vzz holds 1.86 electrons, and the two across it 1.89 each on average; F2's p orbital along the axis of Vzz holds 1.83 electrons, and the two across it 1.90 each on average; F3's p orbital along the axis of Vzz holds 1.83 electrons, and the two across it 1.90 each on average. These counts move charge from anions to cations, so they compare only between sites with like neighbours, and to about 0.03 electron. In our tests an imbalance of under 0.2 electron followed the gradient poorly.", "Where the asymmetry is near 1, Vzz's sign and axis say little."]}, "run_times": {"this_property": ["r²SCAN single point with electric field gradients (18 atoms, 100 k-points): 19 s on 4 vCPUs (Intel Xeon).", "r²SCAN single point (18 atoms, 100 k-points): 26 s on 4 vCPUs (Intel Xeon).", "Together these used 3.0 vCPU-minutes."]}}